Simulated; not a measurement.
{"formula": "Sr2As", "space_group": "Pnnm", "property": "a calculation that gave no result", "of": {"calculation": "magnetocrystalline anisotropy", "settings": {"functional": "r2SCAN", "self-consistent": false}}, "method": {"name": "magnetocrystalline anisotropy, for the crystal as relaxed in r²SCAN+rVV10", "program": "dft"}, "caution": "The crystal's structure or ground state is in some doubt; see the notes after the results.", "structure": {"cell": {"a": 7.284, "b": 7.338, "c": 4.575}, "sites": [["Sr", "4g", 0.2824, 0.3154, 0], ["As", "2a", 0, 0, 0]], "relaxed_in": "r²SCAN+rVV10", "starting_structure": "a calculated one from the Alexandria database"}, "ground_state": {"method": "r²SCAN+rVV10", "program": "dft", "energy_above_hull_meV_per_atom": 102, "magnetic_order": "ferromagnetic", "kind_of_order_is_decided_in_this_method": false}, "notes_on_the_results": {"notes": ["The anisotropy is not settled, since the spins' response to spin–orbit coupling could not be solved.", "The remaining notes are on the crystal's structure and ground state.", "Another structure of this formula, one from the Materials Project in space group I4/mmm, lies 15 meV per atom below the crystal.", "The magnetic order is undecided, since a rougher run with opposed spins, which are slight within the atomic spheres, ended near or below parallel spins and wasn't followed up. DFT often gives a metal weak moments that the real one lacks, so this one's may not be real."]}, "run_times": {"this_calculation": ["r²SCAN single point with force-theorem magnetic anisotropy, stopped by an error (6 atoms, 200 k-points, spin-polarised): 45 s on 16 vCPUs (Intel Xeon)."]}}